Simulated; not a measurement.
{"title": "Electromigration barriers: the Al vacancy on ScAl(100)", "crystal": {"formula": "ScAl", "structure": "CsCl type", "space group": "Pm-3m (221)", "r²SCAN conventional cell's edges in Å, and its angles": [3.37, 3.37, 3.37, 90.0, 90.0, 90.0]}, "face": "An ideal cut, bare and relaxed, with no search for a reconstruction or segregation. It has Al outermost. Of this plane's 2 ideal cuts it's the lowest in r²SCAN, at the exact composition. Those cuts are all between whole layers. A face with only part of its top layer wasn't among them, and can be lower.", "method": "Plane-wave PAW DFT, in a periodic slab of 63 atoms, 10.1 Å thick, with its lowest layers held, about 15 Å of vacuum and a dipole correction, at the perfect crystal's lattice at 0 K, with no spin–orbit coupling or zero-point energy. The learned potential PET-MAD proposed the starting structures, and gives none of the values. Structures and vibrations are r²SCAN's, without spin, with 0.25 eV of Gaussian smearing and k-points about 0.22 Å⁻¹ apart. Energies are single points on an interpolated mesh that is twice as fine, extrapolated from 0.15 eV of smearing to none, each with a search for lower electronic and magnetic states at 0.31 Å⁻¹. PBEsol and RPBE take those structures, scaled to their own volumes of the crystal. The smooth cutoff's middle is 360 eV in r²SCAN and 360 eV in the others.", "lab_check": "This method missed its lab check. The main method differed from 11 measured barriers of a metal's own adatom, on faces of Al, Cu, Ir, Rh and W, by 22% on average (9 too high), and gave no value for 1 more. Our limit for passing is 20%. Vacancies, formation energies and compounds' faces are unchecked.", "our_tests": "In r²SCAN, on pure metals, larger slabs moved 47 defects' easiest barriers on average by 5% of their mean size (0.29 eV at most, and 8 by over 10%), their formation energies by 10% (0.22 eV, and 22), and 39 activation energies by 4% (0.28 eV, and 7). Denser k-points moved barriers and activation energies by under 1% on average, and δD's prefactor by up to twofold. Compounds' faces weren't tested so. A search can miss a lower form or route. ", "about": "As this defect travels it carries 1 Al atom the other way. A migration barrier is the highest saddle of the lowest route found on which the defect advances without end, over the lowest form that has the same atoms, which needn't lie on that route. How much it carries depends on its number too, so the activation energy adds its formation energy, with atoms taken from or given to the bulk. That is an effective energy at 300 °C, with the chemical potentials that the bulk's single defects set at the exact composition. δD is its number per area in equilibrium, with its vibrations' entropy, times its diffusion coefficient and an atom's volume, on a terrace with no steps or thermal expansion. Neither δD nor the activation energy is given where it forms for under 0.15 eV in this slab, since a face with so cheap a defect wouldn't stay as it was cut. Rates are from classical harmonic transition-state theory, with the forms in equilibrium with each other, and are poor for barriers under about 0.15 eV. All methods use r²SCAN's vibrations of all the free atoms, in which any mode under 0.9 THz counts as that, but for a saddle's unstable one. Diffusion is that of a walk on the listed hops. A hop with no prefactor of its own takes that of r²SCAN's limiting one, and a form with no vibrations of its own takes the entropy of r²SCAN's lowest. The walk's count of parallel paths can be threefold off. The temperatures stand for a working chip, an accelerated test and the hottest step in making its wiring, at zero pressure. The current's force isn't calculated here. Lengths are in Å, volumes in Å³, charges in e and moments in μB. Bader charges are rough, and are left out where the program found their basins unstable.", "search": {"about": "The potential tried hops of near atoms of either element into an empty site, and of two in a chain where one alone fell back. The defect had to stay within about 5 Å across, with at most three further misplaced atoms or empty sites, and no deeper than 1.6 Å. It sought no saddle over 7 eV. r²SCAN screened the likely hops by single points, and refined the lowest routes by climbing-image elastic bands.", "on the potential": {"forms": 11, "elastic bands": 86}, "in r²SCAN": {"single points": 24, "relaxations": 6, "elastic bands": 7}}, "supercell": [[10.111, 0.0, 0.0], [0.0, 10.111, 0.0], [0.0, 0.0, 25.0]], "top layers of the clean face, in r²SCAN": {"Al": {"mean Bader charge": -0.71}, "Sc": {"mean Bader charge": 1.28}}, "forms, with energies over each method's lowest": [{"form": 1, "energy, eV": {"r²SCAN": 0.0, "PBEsol": 0.0, "RPBE": 0.0}, "in r²SCAN": {"parts": [{"part": "Al vacancy", "site's depth under the top": 0.0, "neighbours": {"Sc": "4 at 2.69", "Al": "1 at 3.16, 4 at 3.57"}, "neighbours in the perfect cell": {"Sc": "4 at 2.83", "Al": "1 at 3.24, 4 at 3.37"}, "neighbours' mean Bader charges": {"Sc": 1.29, "Al": -0.92}}], "structure": {"elements, in order": "Al18Sc9Al17Sc18", "positions": [[0.0, 0.0, 6.5], [0.0, 0.0, 9.8703], [0.0, 3.3704, 6.5], [0.0, 3.3704, 9.8703], [0.0, 6.7407, 6.5], [0.0, 6.7407, 9.8703], [3.3704, 0.0, 6.5], [3.3704, 0.0, 9.8703], [3.3704, 3.3704, 6.5], [3.3704, 3.3704, 9.8703], [3.3704, 6.7407, 6.5], [3.3704, 6.7407, 9.8703], [6.7407, 0.0, 6.5], [6.7407, 0.0, 9.8703], [6.7407, 3.3704, 6.5], [6.7407, 3.3704, 9.8703], [6.7407, 6.7407, 6.5], [6.7407, 6.7407, 9.8703], [1.6852, 1.6852, 8.1852], [1.6852, 5.0555, 8.1852], [1.6852, 8.4259, 8.1852], [5.0555, 1.6852, 8.1852], [5.0555, 5.0555, 8.1852], [5.0555, 8.4259, 8.1852], [8.4259, 1.6852, 8.1852], [8.4259, 5.0555, 8.1852], [8.4259, 8.4259, 8.1852], [0.0814, 0.0818, 13.3025], [0.0808, 3.3708, 13.3699], [-0.1986, 3.3716, 16.5995], [0.0813, 6.6586, 13.3014], [-0.0813, 6.8221, 16.5172], [3.3722, 0.0814, 13.3717], [3.3671, -0.1988, 16.601], [3.3731, 3.3703, 13.4046], [-0.0811, -0.0823, 16.517], [3.3722, 6.6594, 13.3707], [3.3668, 6.9393, 16.6018], [6.6575, 0.0817, 13.3042], [6.8252, -0.082, 16.5194], [6.6576, 3.3703, 13.3714], [6.9409, 3.371, 16.6016], [6.6573, 6.6593, 13.3032], [6.8252, 6.8228, 16.5198], [1.7092, 1.7087, 11.5841], [1.7291, 1.7295, 15.2072], [1.7094, 5.0319, 11.584], [1.7295, 5.0118, 15.2066], [1.7142, 8.426, 11.6076], [1.6512, 8.4253, 14.947], [5.0323, 1.7086, 11.5832], [5.0121, 1.729, 15.2119], [5.0322, 5.0319, 11.5834], [5.0118, 5.0126, 15.2112], [5.0268, 8.4261, 11.6075], [5.0888, 8.4256, 14.9525], [8.4252, 1.7138, 11.6076], [8.4262, 1.6523, 14.9485], [8.425, 5.0268, 11.6073], [8.4254, 5.0891, 14.9475], [8.4255, 8.4262, 11.6444], [8.426, 8.4256, 14.8577]]}}}, {"form": 2, "energy, eV": {"r²SCAN": 0.82, "PBEsol": 0.82, "RPBE": 0.68}, "in r²SCAN": {"parts": [{"part": "Sc vacancy", "site's depth under the top": 1.5}, {"part": "Sc on Al's site", "site's depth under the top": 0.0}], "the parts' distances from each other, from an antisite's lattice site": [2.83], "other atoms far off any site, with that distance": [["Al", 0.77]]}}, {"form": 3, "energy, eV": {"r²SCAN": 0.83, "PBEsol": 0.77, "RPBE": 0.73}, "in r²SCAN": {"parts": [{"part": "Al vacancy", "site's depth under the top": 0.0}, {"part": "Al on Sc's site", "site's depth under the top": 1.5}, {"part": "Sc on Al's site", "site's depth under the top": 0.0, "moment": -0.4}], "the parts' distances from each other, from an antisite's lattice site": [2.83, 3.37, 2.83]}}, {"form": 4, "energy, eV": {"r²SCAN": 1.18, "PBEsol": 1.16, "RPBE": 1.0}, "in r²SCAN": {"parts": [{"part": "Al vacancy", "site's depth under the top": 0.0}, {"part": "Al vacancy", "site's depth under the top": 0.0}, {"part": "Al on Sc's site", "site's depth under the top": 1.5}, {"part": "Sc adatom", "height over the top": 0.76, "straight beneath": "no atom", "neighbours": {"Al": "1 at 2.72, 1 at 2.84, 1 at 2.86", "Sc": "1 at 3.37"}}], "the parts' distances from each other, from an antisite's lattice site": [3.37, 2.83, 2.35, 2.83, 2.11, 2.34], "other atoms far off any site, with that distance": [["Sc", 0.65]]}}], "hops, with energies likewise": [{"hop": 1, "from form": 1, "to form": 2, "moves": ["Sc goes 2.59 Å, from Sc's site to Al's site"], "saddle, eV": {"r²SCAN": 0.97, "PBEsol": 0.88, "RPBE": 0.81}}, {"hop": 2, "from form": 3, "to form": 2, "moves": ["Al goes 2.5 Å, from Sc's site to Al's site"], "saddle, eV": {"r²SCAN": 1.0, "PBEsol": 0.95, "RPBE": 0.81}}, {"hop": 3, "from form": 3, "to form": 4, "moves": ["Sc goes 2.27 Å, from Al's site to off the sites"], "saddle, eV": {"r²SCAN": 1.25, "PBEsol": 1.22, "RPBE": 1.08}, "r²SCAN Vineyard prefactor from form 1, THz": 7.6, "note": "To within 0.15 Å, its saddle is also that of hop 4, and they share its rate in the diffusion."}, {"hop": 4, "from form": 3, "to form": 4, "moves": ["Sc goes 2.01 Å, from Al's site to off the sites"], "saddle, eV": {"r²SCAN": 1.25, "PBEsol": 1.22, "RPBE": 1.08}, "r²SCAN Vineyard prefactor from form 1, THz": 7.6, "note": "To within 0.15 Å, its saddle is also that of hop 3, and they share its rate in the diffusion."}], "directions": {"in any direction": {"the hops in one period of r²SCAN's route, each in some orientation and sense": [4, 3, 2, 1, 1, 2], "limiting hop": {"r²SCAN": 4, "PBEsol": 4, "RPBE": 4}, "migration barrier, eV": {"r²SCAN": 1.25, "PBEsol": 1.22, "RPBE": 1.08, "spread": "0.17 eV, or 15% of their mean size"}, "activation energy, with its formation, eV": {"r²SCAN": 1.71, "PBEsol": 1.83, "RPBE": 1.42, "spread": "0.41 eV, or 25% of their mean size"}, "rates": {"r²SCAN unstable mode, i THz": 1.8, "r²SCAN Vineyard prefactor from form 1, in the fixed cell, THz": 7.6, "modes too soft to be harmonic, which count as 0.9 THz, with a slightly unstable one negative": [0.9, 0.9], "log10 of the passages over one such saddle each way, per second, over the number of defects in the lowest form": {"100 °C": {"r²SCAN": -4.0, "PBEsol": -3.7, "RPBE": -1.6, "spread": 2.4}, "300 °C": {"r²SCAN": 1.9, "PBEsol": 2.1, "RPBE": 3.4, "spread": 1.5}, "400 °C": {"r²SCAN": 3.5, "PBEsol": 3.7, "RPBE": 4.8, "spread": 1.3}}}, "log10 of the defect's own diffusion coefficient at 300 °C, in cm²/s": {"r²SCAN": -13.0, "PBEsol": -12.8, "RPBE": -11.5}, "log10 of δD, in cm³/s": {"100 °C": {"r²SCAN": -32.1, "PBEsol": -33.3, "RPBE": -28.2, "spread": 5.1}, "300 °C": {"r²SCAN": -24.2, "PBEsol": -24.7, "RPBE": -21.6, "spread": 3.1}, "400 °C": {"r²SCAN": -21.9, "PBEsol": -22.4, "RPBE": -19.8, "spread": 2.6}}, "limiting saddle, in r²SCAN": {"moving atoms": [{"element": "Sc", "off the straight line": 0.14, "neighbours": {"Al": "1 at 2.77, 1 at 2.86, 1 at 3.23", "Sc": "1 at 3.17, 1 at 3.21"}, "Bader charge": 0.96, "moment": 0.42}], "structure": {"elements, in order": "Al18Sc9Al17Sc18", "positions": [[0.0, 0.0, 6.5], [0.0, 0.0, 9.8703], [0.0, 3.3704, 6.5], [0.0, 3.3704, 9.8703], [0.0, 6.7407, 6.5], [0.0, 6.7407, 9.8703], [3.3704, 0.0, 6.5], [3.3704, 0.0, 9.8703], [3.3704, 3.3704, 6.5], [3.3704, 3.3704, 9.8703], [3.3704, 6.7407, 6.5], [3.3704, 6.7407, 9.8703], [6.7407, 0.0, 6.5], [6.7407, 0.0, 9.8703], [6.7407, 3.3704, 6.5], [6.7407, 3.3704, 9.8703], [6.7407, 6.7407, 6.5], [6.7407, 6.7407, 9.8703], [1.6852, 1.6852, 8.1852], [1.6852, 5.0555, 8.1852], [1.6852, 8.4259, 8.1852], [5.0555, 1.6852, 8.1852], [5.0555, 5.0555, 8.1852], [5.0555, 8.4259, 8.1852], [8.4259, 1.6852, 8.1852], [8.4259, 5.0555, 8.1852], [8.4259, 8.4259, 8.1852], [-0.0309, 0.0696, 13.1509], [0.0172, 3.4973, 13.3368], [1.7405, 1.6492, 14.7057], [0.1341, 6.5251, 13.587], [0.2696, 6.8458, 16.5171], [3.3345, -0.0174, 13.0796], [3.5259, -0.0373, 16.5324], [3.2283, 3.5259, 13.2911], [3.3562, 2.7306, 16.8317], [3.1423, 6.5176, 13.5271], [3.1948, 6.8816, 16.3967], [6.8599, 0.0542, 13.3408], [6.6382, 0.0873, 16.3267], [6.8516, 3.4236, 13.4707], [6.6446, 2.9631, 16.5228], [6.8495, 6.5691, 13.5263], [6.6566, 6.9178, 16.5598], [1.6738, 1.7373, 11.6178], [0.8479, 0.7294, 17.1608], [1.6455, 5.0852, 11.5245], [1.6006, 4.5567, 15.5018], [1.6592, 8.3235, 11.6117], [1.6349, 8.7542, 14.913], [5.094, 1.7332, 11.584], [4.8872, 1.6637, 14.7116], [5.072, 5.0709, 11.6776], [4.9708, 4.9306, 15.2619], [5.0956, 8.344, 11.6399], [5.0237, 8.3843, 14.7979], [8.4095, 1.7476, 11.5766], [8.7346, 1.6981, 15.0559], [8.4341, 5.0788, 11.6006], [8.4707, 4.9662, 15.4296], [8.4397, 8.3369, 11.6554], [8.5584, 8.5005, 15.0818]]}}}}, "for reference, copper's vacancy on (111), calculated alike": {"migration barrier, eV": {"r²SCAN": 0.74, "PBEsol": 0.75, "RPBE": 0.63}, "activation energy, with its formation, eV": {"r²SCAN": 1.61, "PBEsol": 1.68, "RPBE": 1.35}}, "doubts": ["Some of these results are doubtful; see the notes after them."], "notes_on_the_results": {"doubts": ["The search found other magnetic states, lower by up to 0.06 eV in r²SCAN. Their energies are used, but their structures weren't relaxed again. r²SCAN tends to overstate metals' magnetism."]}, "run_times": ["r²SCAN relaxation of the crystal, and its stresses in each functional, in the DFT code (2 atoms): 22 s on 16 vCPUs (AMD EPYC).", "r²SCAN relaxation of the clean face in the DFT code (7 atoms): 19 s on 16 vCPUs (Intel Xeon).", "r²SCAN relaxation, 4 runs (62 to 63 atoms): 11 s each on one H100.", "r²SCAN single point, with a search for lower electronic states, in the DFT code, 7 runs (62 to 63 atoms): 16 to 36 s each on one H100.", "PBEsol single point, with a search for lower electronic states, in the DFT code, 7 runs (62 to 63 atoms): 12 to 16 s each on one H100.", "RPBE single point, with a search for lower electronic states, in the DFT code, 5 runs (62 to 63 atoms): 13 to 23 s each on one H100.", "r²SCAN vibrations in the DFT code, 2 runs (62 to 63 atoms): 15 to 36 s each on one H100.", "search for forms and paths on a learned potential, 2 runs (62 atoms): 343 to 365 s each on 16 vCPUs (Intel Xeon).", "r²SCAN single points on proposed structures in the DFT code, 5 runs (62 atoms): 9 to 17 s each on one H100.", "r²SCAN relaxation, 3 runs (62 atoms): 41 to 95 s each on 16 vCPUs (Intel Xeon, Intel Xeon 6975P-C, Intel Xeon Platinum 8488C).", "r²SCAN climbing-image elastic band in the DFT code, 2 runs (62 atoms): 503 to 769 s each on 16 vCPUs (Intel Xeon).", "r²SCAN climbing-image elastic band in the DFT code, 5 runs (62 atoms): 19 to 32 s each on one H100.", "PBEsol single point, with a search for lower electronic states, in the DFT code, 2 runs (62 atoms): 155 to 299 s each on 16 vCPUs (Intel Xeon).", "r²SCAN single point, with a search for lower electronic states, in the DFT code, 2 runs (62 atoms): 335 to 548 s each on 16 vCPUs (AMD EPYC).", "RPBE single point, with a search for lower electronic states, in the DFT code, 4 runs (62 atoms): 119 to 317 s each on 16 vCPUs (AMD EPYC, Intel Xeon).", "r²SCAN vibrations, for some of the atoms, in the DFT code, 6 runs (62 atoms): 47 to 77 s each on one H100."]}